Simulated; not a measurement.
{"material": "amorphous Al₂O₃", "defect": "electrons trapped by the film itself, singly and as a closed-shell pair", "method": "These results are calculated by density functional theory, in the hybrid HSE06 unless a key names another functional. The film is modelled by 6 periodic cells, with no surface, which were chosen from 8 for a low energy and a wide gap. First the learned potential PET-MAD-S 1.6 quenched them from the melt at about 60 K/ps, with springs to keep hot anions from pairing. r²SCAN then aged each by keeping whichever of over 100 local disturbances lowered it, and r²SCAN+rVV10 relaxed it to zero stress. Plain r²SCAN then relaxed its atoms once more. Each site is one cell, with the deepest trap that was found in it at each charge. A pair can lie elsewhere than a single carrier, or switch several bonds, so U needn't be one trap's. Our plane-wave PAW DFT code relaxed each charge at fixed volume and spin, first in r²SCAN (500 eV) from distorted starts and from the neighbouring charges' structures, and then in HSE06 (450 eV) from the best of those, at the k-point (¼, ¼, ¼), with Γ too for the band edges. Spin–orbit coupling and zero-point motion are left out. Charged cells have Kumagai and Oba's correction, and vertical levels that of Gake et al., both in our own code, with the film's dielectric constants from perturbation theory in r²SCAN, at Γ in one to three of its cells. A carrier that is trapped away from the defect gets a point charge of its own, even in a neutral cell. With a distant carrier the correction is rough, and can be off by more than the error stated below.", "known_error": "In our tests, mostly on vacancies, H and main-group guests in oxides and nitrides, a site's thermodynamic level in HSE06 moved by 0.05 eV in VASP at the same structures (root mean square), by 0.2 in a cell four times as large, and by 0.2 with 60% more starts, which moved a mean of six sites by 0.1. Most hardly moved, and a few by 1 eV or more. Those starts moved HSE06's vertical levels by 0.4 eV, and formation energies in both HSE06 and r²SCAN by 0.2, apart from two sites in Si₃N₄. Where we compared them, HSE06's gaps of such cells lay from about 1.5 eV under measured ones (SiO₂ and AlN) to about 1 over (Nb₂O₅), so whether a level near an edge is in a real film's gap isn't settled.", "check_against_measurements": "In HSE06, eleven vertical levels in amorphous oxides were 0.9 eV from measured absorption, photoemission and detrapping energies (root mean square), which misses our bar of 0.6, though an absorption also has the attraction that these leave out. The error in a change was 1.2 eV, against 2.1 for predicting none. HSE06's thermodynamic levels in two silicate glasses failed against redox potentials in melts: under 80% of pairs were in order, and changes were worse than predicting none. A melt compensates each charge and these cells don't, and the errors follow the defect's charge, by about 1 eV for each unit.", "definitions": "A level is the Fermi level at which two relaxed charges are equal in energy, whatever barrier lies between them. A vertical level keeps the atoms of its first charge, and has no attraction between electron and hole. Each method's edges are its own highest filled and lowest empty levels of the same cell with nothing added. They can be tail states, and they and the film's own traps can lie on the miscoordinated atoms that a fast quench leaves. U is the level at which a charge gains an electron less that at which it loses one. A carrier counts as spread if under about half of it lies in a sphere of 15 atoms' volume. So small a cell can't hold a shallow, hydrogen-like state. A state with no unpaired electron is spin-restricted. Each method has its own state of each charge, which is the lowest that it found, except that one with a spread carrier has to be 0.7 eV lower to count. Charges that weren't tried can be lower, as the film itself can trap further carriers. A bond is any contact within 0.45 Å of the covalent radii's sum that no third atom bridges at over 80°. But two cations, or two anions, that have two N or O neighbours in common count as bonded only if they share a filled orbital near the gap. An atom's spin or share is that in its Voronoi cell. Where a state lists contacts between the film's cations, two that have an N or O neighbour in common appear only if they share a filled orbital near the gap. A real bond can be missing from that list.", "charges_tried": ["0", "−1", "−2"], "site": "6 of 6", "the_host_cells_atoms_by_number_of_bonds_in_r2scan": {"Al": {"4": 23, "5": 18, "6": 3}, "O": {"2": 2, "3": 60, "4": 4}}, "structure_before_relaxing_made_from_the_r2scan_host": {"lattice_angstrom": [[10.379, -0.126, -0.168], [-0.122, 10.994, 0.298], [-0.164, 0.294, 10.325]], "positions_angstrom": {"Al1": [9.37, 5.5, 9.98], "Al2": [4.65, 4.14, 8.92], "Al3": [6.24, 9.67, 0.53], "Al4": [5.31, 1.0, 8.33], "Al5": [2.15, 4.43, 6.67], "Al6": [9.16, 10.41, 7.39], "Al7": [10.15, 7.38, 1.06], "Al8": [6.72, 7.25, 6.27], "Al9": [5.57, 5.66, 3.26], "Al10": [0.75, 8.6, 6.04], "Al11": [1.83, 10.7, 7.97], "Al12": [3.55, 9.36, 9.43], "Al13": [1.16, 7.33, 8.89], "Al14": [2.05, 1.73, 5.33], "Al15": [7.47, 1.43, 6.8], "Al16": [10.28, 11.08, 3.56], "Al17": [8.65, 8.2, 3.78], "Al18": [3.04, 5.98, 4.01], "Al19": [3.95, 3.55, 1.84], "Al20": [4.0, 6.62, 7.93], "Al21": [2.92, 0.42, 2.65], "Al22": [7.67, 2.97, 0.29], "Al23": [0.22, 1.63, 0.87], "Al24": [8.01, 4.48, 5.14], "Al25": [8.55, 0.62, 9.44], "Al26": [1.61, 8.7, 3.57], "Al27": [1.1, 4.72, 2.21], "Al28": [7.91, 8.29, 9.04], "Al29": [9.87, 2.8, 3.22], "Al30": [7.86, 5.78, 2.03], "Al31": [0.35, 6.05, 4.68], "Al32": [4.38, 8.55, 2.34], "Al33": [7.7, 0.39, 2.15], "Al34": [0.78, 10.07, 10.88], "Al35": [10.03, 5.36, 7.37], "Al36": [4.69, 3.72, 5.64], "Al37": [6.99, 10.04, 4.84], "Al38": [2.98, 2.4, 10.17], "Al39": [3.97, 9.02, 6.15], "Al40": [5.11, 0.81, 4.88], "Al41": [5.52, 6.89, 0.17], "Al42": [7.06, 4.31, 7.69], "Al43": [6.58, 2.65, 3.2], "Al44": [0.52, 2.28, 8.1], "O45": [4.55, 5.19, 4.71], "O46": [7.18, 8.22, 4.81], "O47": [6.41, 8.48, 9.95], "O48": [0.77, 9.97, 4.61], "O49": [6.97, 5.53, 6.29], "O50": [1.69, 1.3, 7.05], "O51": [0.57, 3.09, 1.83], "O52": [8.92, 2.34, 10.09], "O53": [8.6, 4.95, 8.4], "O54": [5.81, 9.51, 2.21], "O55": [10.44, 4.52, 3.46], "O56": [5.61, 1.06, 6.58], "O57": [8.2, 3.13, 3.87], "O58": [7.76, 3.13, 6.46], "O59": [5.17, 9.98, 5.28], "O60": [2.89, 7.78, 8.69], "O61": [2.81, 4.63, 2.67], "O62": [3.76, 3.77, 0.11], "O63": [8.71, 7.18, 10.12], "O64": [7.9, 10.87, 6.22], "O65": [0.64, 3.85, 7.33], "O66": [8.39, 4.48, 0.94], "O67": [7.63, 10.67, 0.83], "O68": [3.2, 5.08, 7.87], "O69": [5.5, 3.97, 2.48], "O70": [1.29, 2.3, 9.73], "O71": [0.74, 8.18, -0.24], "O72": [4.92, 7.58, 6.72], "O73": [1.93, 5.6, 5.42], "O74": [5.42, 2.56, 4.56], "O75": [4.33, 7.06, 3.25], "O76": [9.32, 1.2, 2.35], "O77": [6.41, 3.8, 9.38], "O78": [3.05, 9.62, 2.83], "O79": [6.94, 1.99, 1.59], "O80": [3.31, 0.85, 4.36], "O81": [7.06, 1.18, 8.53], "O82": [4.19, 8.06, 0.6], "O83": [9.46, 1.14, 7.66], "O84": [2.98, 3.16, 5.77], "O85": [8.5, 10.0, 3.59], "O86": [2.47, 8.45, 5.41], "O87": [6.21, 6.28, 1.62], "O88": [0.34, 5.85, 1.19], "O89": [2.14, 10.47, 9.74], "O90": [10.05, 7.63, 4.68], "O91": [1.61, 6.89, 3.4], "O92": [10.93, 8.78, 1.91], "O93": [3.58, 1.74, 1.61], "O94": [5.32, 3.91, 7.24], "O95": [10.02, 11.2, 10.48], "O96": [4.12, 2.17, 8.88], "O97": [3.39, 10.0, 7.56], "O98": [0.5, 5.73, 9.14], "O99": [4.87, 10.58, 9.69], "O100": [1.16, 11.48, 2.37], "O101": [6.63, 0.63, 3.67], "O102": [5.1, 6.08, 9.18], "O103": [7.79, 7.94, 7.4], "O104": [0.53, 7.24, 7.24], "O105": [0.4, 9.88, 7.29], "O106": [7.31, 5.49, 3.72], "O107": [0.53, 1.77, 4.43], "O108": [8.49, 9.93, 8.92], "O109": [8.81, 7.24, 2.33], "O110": [9.52, 5.26, 5.68]}}, "gap_in_hse06_ev": 5.28, "gap_in_r2scan_ev": 4.16, "levels": [{"charges": "0/−1", "above_valence_edge_in_hse06_ev": 5.57, "below_conduction_edge_in_hse06_ev": -0.3, "above_valence_edge_in_r2scan_ev": 4.62, "notes_on_hse06": ["Here it lies above the conduction edge, so charge −1 is at best metastable."]}, {"charges": "−1/−2", "above_valence_edge_in_hse06_ev": 4.36, "below_conduction_edge_in_hse06_ev": 0.92, "above_valence_edge_in_r2scan_ev": 3.64}, {"charges": "0/−2", "above_valence_edge_in_hse06_ev": 4.96, "below_conduction_edge_in_hse06_ev": 0.31, "above_valence_edge_in_r2scan_ev": 4.13}], "vertical_levels": [{"from_charge": "−1", "to_charge": "0", "above_valence_edge_in_hse06_ev": 3.41, "below_conduction_edge_in_hse06_ev": 1.86}, {"from_charge": "−2", "to_charge": "−1", "above_valence_edge_in_hse06_ev": 2.26, "below_conduction_edge_in_hse06_ev": 3.02}], "u_by_charge_in_hse06_ev": {"−1": -1.22}, "states_in_hse06": [{"charge": "0", "unpaired_electrons": 0, "lowest_of_the_charges_tried_at_fermi_levels": "below 4.96 eV", "unpaired_electrons_tried_in_either_method": [0], "starts": {"HSE06": 1, "r²SCAN": 3}, "largest_force_ev_per_angstrom": 0.014}, {"charge": "−1", "unpaired_electrons": 1, "carriers": "bound", "correction_included_in_hse06_ev": 0.22, "atoms_with_most_spin": [{"atom": "Al6", "spin": 0.36, "bonds": "O at 1.78, O at 1.84, O at 1.86, O at 1.92 Å"}, {"atom": "Al10", "spin": 0.18, "bonds": "O at 1.82, O at 1.84, O at 1.86, O at 1.92, O at 1.99 Å"}], "other_minima": [{"uncorrected_energy_over_this_in_hse06_ev": 0.1, "unpaired_electrons": 1}, {"uncorrected_energy_over_this_in_hse06_ev": 0.43, "unpaired_electrons": 1}], "unpaired_electrons_tried_in_either_method": [1], "starts": {"HSE06": 7, "r²SCAN": 14}, "largest_force_ev_per_angstrom": 0.024, "relaxed_positions_of_atoms_that_moved_over_0.15_angstrom": {"Al6": [9.19, 10.32, 7.23], "Al10": [0.6, 8.74, 6.12], "Al11": [1.93, 10.8, 8.1], "O89": [2.21, 10.54, 9.87], "O90": [10.18, 7.67, 4.57], "O103": [7.57, 7.77, 7.52], "O105": [0.58, 9.89, 7.54]}}, {"charge": "−2", "unpaired_electrons": 0, "carriers": "bound", "lowest_of_the_charges_tried_at_fermi_levels": "above 4.96 eV", "correction_included_in_hse06_ev": 0.85, "shortest_new_or_shortened_unbridged_contacts_between_the_films_cations": ["Al11–Al12 at 2.56 Å"], "trapped_pairs": [{"what": "a pair of electrons", "mainly_on": [{"atom": "Al11", "share": 0.35, "bonds": "O at 1.78, O at 1.79, O at 1.89, Al at 2.56 Å"}, {"atom": "Al12", "share": 0.23, "bonds": "O at 1.82, O at 1.86, O at 1.91, O at 2.24, Al at 2.56 Å"}]}], "unpaired_electrons_tried_in_either_method": [0], "starts": {"HSE06": 1, "r²SCAN": 24}, "largest_force_ev_per_angstrom": 0.047, "relaxed_positions_of_atoms_that_moved_over_0.15_angstrom": {"Al11": [2.04, 10.67, 7.82], "Al12": [3.24, 9.67, 9.85], "Al13": [1.16, 7.5, 8.9], "Al21": [2.95, 0.23, 2.41], "Al26": [1.56, 8.58, 3.71], "Al33": [7.78, 0.48, 2.03], "Al34": [0.87, 10.26, 11.27], "Al39": [3.93, 8.98, 5.87], "Al40": [4.68, 0.6, 5.22], "Al43": [6.54, 2.45, 3.26], "O59": [5.24, 9.96, 5.12], "O60": [2.85, 7.89, 8.55], "O63": [8.9, 7.32, 10.01], "O69": [5.47, 3.84, 2.59], "O71": [0.99, 8.36, -0.08], "O72": [4.86, 7.58, 6.58], "O74": [5.37, 2.3, 4.65], "O78": [3.07, 9.43, 3.15], "O80": [3.18, 0.88, 4.16], "O86": [2.37, 8.24, 5.45], "O87": [6.13, 6.16, 1.58], "O89": [2.59, 10.75, 11.17], "O92": [10.86, 8.74, 2.09], "O97": [3.34, 10.48, 6.62], "O101": [6.83, 0.63, 3.5], "O103": [7.62, 7.92, 7.44]}}]}